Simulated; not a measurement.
{"material": "amorphous Ti₅₁Al₄₉ oxide", "nominal_atomic_percent": {"Al": 17.79, "O": 63.7, "Ti": 18.51}, "how_its_cells_were_made": "The learned potential PET-MAD-S 1.6 cooled 6 melts of about 101 atoms (starting temperature 3100 to 3300 K) at 67 to 73 K/ps, with its pressure corrected to DFT's, to 45% of their starting temperature, and then to 300 K in a few ps. VASP, in r²SCAN+rVV10 without spin, then relaxed each glass's atoms and volume at 0 K. Springs kept the hot anions from pairing. So fast a quench leaves more disorder than a real glass has, and the composition may really crystallise or unmix.", "cell": "Number 5 of 6. One cell's values scatter about the glass's.", "atoms_in_the_cell": {"Al": 18, "O": 65, "Ti": 19}, "structure": {"method": "A learned potential's quench, last relaxed in r²SCAN+rVV10 by our DFT code.", "cubic_cell_side_angstrom": 10.346, "positions_angstrom": {"Al": [[4.4, 3.79, 7.32], [7.18, 0.75, 6.76], [9.11, 2.95, 5.88], [2.66, 5.71, 5.26], [7.49, 4.07, 7.63], [2.73, 5.6, 1.45], [2.31, 9.17, 5.4], [0.63, 6.74, 3.62], [9.19, 8.18, 2.07], [6.16, 9.54, 9.3], [1.68, 2.26, 1.6], [6.56, 6.45, 1.96], [3.56, 0.41, 3.26], [10.04, 5.96, 6.57], [0.61, 10.16, 0.09], [8.87, 8.83, 5.12], [3.66, 8.85, 0.32], [8.64, 4.06, 3.22]], "O": [[4.17, 9.24, 4.18], [3.45, 7.24, 1.18], [2.77, 6.98, 8.78], [5.38, 0.6, 2.83], [1.58, 4.0, 1.77], [9.71, 7.91, 9.25], [5.12, 3.0, 3.99], [9.87, 3.07, 4.29], [10.12, 0.08, 8.9], [5.29, 7.13, 7.14], [7.05, 8.51, 5.25], [9.32, 5.52, 10.05], [7.11, 0.77, 10.22], [7.76, 9.38, 2.86], [5.96, 4.17, 6.65], [7.56, 3.34, 4.58], [0.65, 1.49, 2.81], [7.88, 2.33, 7.0], [4.19, 2.12, 7.03], [7.97, 1.68, 2.51], [8.97, 3.65, 1.46], [9.53, 7.81, 3.78], [9.07, 4.49, 6.71], [6.05, 2.8, 1.15], [0.7, 6.05, 8.01], [2.14, 0.89, 8.21], [5.47, 9.38, 0.63], [8.53, 9.94, 6.71], [3.25, 2.0, 2.42], [6.24, 5.84, 0.3], [1.81, 8.9, 10.14], [7.15, 6.04, 5.47], [1.65, 5.54, 0.03], [6.61, 0.7, 5.06], [7.51, 5.86, 8.13], [7.24, 8.26, 8.73], [5.97, 0.21, 7.85], [6.91, 3.58, 9.29], [2.94, 7.39, 5.84], [9.84, 5.38, 2.97], [4.18, 4.3, 9.04], [9.57, 0.07, 4.5], [0.29, 2.07, 6.46], [0.84, 5.92, 5.24], [1.74, 8.32, 3.82], [1.2, 1.43, 0.2], [3.5, 9.62, 6.71], [7.03, 5.09, 2.99], [9.89, 9.71, 1.43], [0.31, 7.09, 1.42], [4.3, 9.05, 8.98], [2.27, 3.45, 4.54], [4.16, 4.58, 1.61], [4.31, 5.22, 4.52], [2.31, 0.56, 4.61], [1.42, 3.48, 8.71], [3.17, 9.61, 1.92], [0.83, 9.13, 6.51], [3.03, 4.82, 6.8], [5.54, 7.54, 2.92], [9.1, 7.5, 6.51], [2.39, 6.06, 3.19], [4.32, 1.21, 9.9], [7.92, 7.33, 1.22], [9.31, 2.43, 9.4]], "Ti": [[9.84, 9.11, 7.66], [7.98, 2.5, 0.12], [6.57, 1.86, 3.74], [8.01, 6.76, 9.7], [5.49, 0.97, 0.84], [3.95, 0.65, 7.98], [3.64, 3.73, 3.29], [10.28, 5.01, 1.19], [5.42, 4.21, 0.07], [6.19, 9.12, 3.73], [6.13, 4.77, 4.77], [9.38, 0.55, 2.85], [1.11, 2.04, 4.72], [2.18, 5.06, 8.48], [1.0, 7.25, 9.8], [3.72, 7.91, 7.5], [3.36, 7.98, 2.98], [7.03, 7.25, 6.85], [0.68, 1.85, 8.42]]}}, "density": {"method": "The volume that VASP's r²SCAN+rVV10 gave after the learned potential's quench.", "known_error": "It was 4% from the measured density (root mean square) in 45 oxide glasses and dense films.", "g_per_cm3": 3.65}, "thermal_conductivity": {"method": "Calculated by the harmonic theory of Allen and Feldman, in r²SCAN+rVV10 without spin, by our plane-wave PAW DFT code. That relaxed the cell's atoms again at its volume, to 0.003 eV/Å, and found its force constants by perturbation theory, at 500 eV and Γ. They were interpolated to 4×4×4 wavevectors, with the long-ranged forces of the Born charges. A mode's diffusivity sums its couplings to the others by the heat flux, and we gave that sum's delta function a Gaussian's standard deviation of 1.3 meV, which is four spacings of the lower half of the modes. The modes have Bose–Einstein statistics, and the structure is frozen at every temperature. Anharmonicity, the long free paths of sound waves, any electrons' heat and a film's interfaces are left out.", "known_error": "It usually reads low, and it failed its check on films. For about 55 bulk oxide glasses at room temperature, it gave a median 0.8 of the measured value, and 0.65 to 1.1 for eight in ten. About a quarter of those were measured as diffusivities, which we multiplied by our own heat capacities. For 19 oxide and nitride films the median was 0.8 too, but that range was 0.5 to 1.6, and it predicted the changes between one laboratory's films no better than assuming none. In–Zn and In–Ga–Zn oxides read 0.45 to 0.75, and no oxide of Hf or Zr could be checked. Other temperatures are nearly unchecked, and the cold values can be much lower still, as Si₃N₄'s was at 100 K.", "at_300_k_w_per_m_k": 1.36, "along_x_y_and_z_at_300_k_w_per_m_k": [1.38, 1.37, 1.34], "by_temperature_w_per_m_k": {"100 K": 0.552, "150 K": 0.853, "200 K": 1.08, "250 K": 1.24, "300 K": 1.36, "400 K": 1.52, "500 K": 1.61, "600 K": 1.66}}, "dielectric_response": {"method": "Perturbation theory in r²SCAN+rVV10 by our DFT code, on a shifted 2×2×2 mesh, with the ions' part from the harmonic modes at Γ. One soft mode can dominate that part in a cell.", "known_error": "These weren't themselves checked against measurements. In 356 oxide cells both constants were a median 2% above those of a method in VASP, whose static constant erred by about 25% against measured oxides. That one was 1.6 to 1.8 times too high for five of nine films with much La or Zr, and only 0.4 to 0.6 of the four highest measured constants, those of Nb₂O₅, SrTa₂O₆, LaLuO₃ and a bismuth borate.", "electronic_dielectric_constant": 4.31, "static_dielectric_constant": 19.4, "mean_born_charges_e": {"Al": 3.1, "O": -2.28, "Ti": 4.88}}, "run_times": ["r²SCAN+rVV10 relaxation, perturbation theory with a field and Allen–Feldman sums in our DFT code (102 atoms): 608 s on 16 vCPUs (Intel Xeon)."]}